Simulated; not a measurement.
{"material": "amorphous Al₇₂Ti₁₉Mg₉ oxide", "family": "silicate glasses and oxynitrides", "design": {"base": "Al", "second": "Mg", "second_percent": 9, "third": "Ti", "third_percent": 19, "fourth": null, "fourth_percent": 0, "nitrogen": 0}, "nominal_atomic_percent": {"Al": 28.24, "Mg": 3.53, "O": 60.78, "Ti": 7.45}, "method": "The learned potential PET-MAD-S 1.6 cooled 6 melts of about 99 atoms (starting temperature 2900 to 3600 K) at 65 to 78 K/ps, with its pressure corrected to DFT's, to 45% of their starting temperature, and then to 300 K in a few ps. r²SCAN+rVV10 then relaxed each glass's atoms and volume at 0 K. Springs kept the hot anions from pairing. So fast a quench leaves more disorder than a real glass has, and the composition may really crystallise or unmix. VASP then calculated the cells in r²SCAN+rVV10 at one k-point, without spin. A learned potential proposes how the ions follow a strain or a field, and directions in which it slides are pinned. That can leave one cell's modulus a fifth too high. The moduli are Voigt's averages, an upper bound. Neighbours are counted within 1.32 times the cation's usual distance to its three nearest anions, and their means are over the cations. The mean bond length averages each kind of bond's median. The formation energy is from the elements' crystals and molecules, with no correction. The electrons' responses are plain r²SCAN's. The spectrum is of independent electrons on a finer mesh, with the empty bands raised by HSE06's shift. Tauc's line is fitted where α is 30,000 to 200,000 per cm, and no gap is given where it ends well below the cells' lowest transitions. The index is at 633 nm, from ε∞ in a finite field, with that spectrum's dispersion.", "check_against_measurements": {"summary": "Against measurements on dense films and bulk glasses of oxides and oxynitrides, this method's mean error, and its root-mean-square error in a change, were: density 1% low and 5% (45 cases); Young's modulus 18% low and 21% (29 cases); index 1% high and 3% (34 cases); dielectric constant κ 3% low and 37% (76 cases); Tauc gap 13% low and 23% (31 cases, and 1 with no value). Over amorphous materials of all sorts, they were 1% high and 2% for 50 bond lengths, and 1% high and 13% for 53 coordination numbers. No formation energy or thermal conductivity was compared.", "properties": {"density": {"bar": "met", "least_change_taken_as_resolved": "12%"}, "Young's modulus": {"bar": "missed, with an error in a change of 21% (23% among films), against a bar of 11% and 64% for predicting no change", "least_change_taken_as_resolved": "26%"}, "refractive index": {"bar": "missed, with an error in a change of 4.1% among films, against a bar of 3.5% and 19% for predicting no change", "least_change_taken_as_resolved": "7%"}, "dielectric constant κ": {"bar": "missed, with an error in a change of 37% (45% among films), against a bar of 15% and 90% for predicting no change", "least_change_taken_as_resolved": "45%"}, "Tauc gap": {"bar": "missed, with an error in a change of 23%, against a bar of 9% and 39% for predicting no change", "least_change_taken_as_resolved": "26%"}, "mean bond length": {"bar": "missed, with an error in a change of 2.7% among films, against a bar of 2% and 22% for predicting no change", "least_change_taken_as_resolved": "4%"}, "mean coordination number": {"bar": "missed, with an error in a change of 13% (15% among films), against a bar of 10% and 69% for predicting no change", "least_change_taken_as_resolved": "17%"}}}, "density_g_per_cm3": {"mean": 3.306, "standard_error": 0.056, "cells": 6}, "youngs_modulus_gpa": {"mean": 141.638, "standard_error": 8.614, "cells": 6}, "refractive_index": {"mean": 1.841, "standard_error": 0.011, "cells": 4}, "static_dielectric_constant": {"mean": 12.306, "standard_error": 1.148, "cells": 4}, "tauc_gap_ev": {"mean": 4.369, "standard_error": 0.089, "cells": 4}, "mean_coordination": {"mean": 4.824, "standard_error": 0.087, "cells": 6}, "mean_bond_length_angstrom": {"mean": 1.857, "standard_error": 0.007, "cells": 6}, "formation_energy_ev_per_atom": {"mean": -3.221, "standard_error": 0.003, "cells": 6}, "neighbours": {"Al": {"O": {"number": 4.619, "median_distance_angstrom": 1.806}}, "Mg": {"O": {"number": 5.238, "median_distance_angstrom": 2.048}}, "O": {"Al": {"number": 2.15, "median_distance_angstrom": 1.806}, "Mg": {"number": 0.305, "median_distance_angstrom": 2.048}, "Ti": {"number": 0.659, "median_distance_angstrom": 1.939}}, "Ti": {"O": {"number": 5.409, "median_distance_angstrom": 1.939}}}, "spectrum": {"note": "Near and below the gap it includes the defect states that so fast a quench leaves.", "photon_energy_ev": [3.4, 3.9, 4.4, 4.9, 5.4, 5.9, 6.4, 6.9, 7.4], "epsilon_2": [0.0, 0.0, 0.022, 0.307, 1.068, 1.637, 1.905, 2.072, 2.102]}, "notes_on_the_results": {"remarks": ["HSE06's highest filled and lowest empty levels at Γ, which may be a defect's, lie 4.11, 4.60, 4.30, 4.14 eV apart in the cells. It puts the six levels on each side of the gap 1.31 eV further apart, on average, than r²SCAN does.", "Tauc's line is fitted to the cells' mean r²SCAN spectrum of independent electrons, raised by that much, where α is 30,000 to 200,000 cm⁻¹. α first reaches 10,000 cm⁻¹ at 4.65 eV and 100,000 cm⁻¹ at 5.30 eV.", "The cells' own indices are 1.834, 1.835, 1.873, 1.823, and those cells' mean density is 3.366 g/cm³."]}, "run_times": ["melt and quench on the learned potential PET-MAD-S 1.6 (with VASP's single points, to correct its pressure), 6 runs (97 to 100 atoms): 2,871 to 7,190 s each on 4 vCPUs (AMD EPYC, Intel Xeon).", "r²SCAN+rVV10 relaxation in VASP, 6 runs (97 to 100 atoms): 343 to 1,206 s each on 16 vCPUs (AMD EPYC, Intel Xeon).", "r²SCAN response to a field in VASP, 4 runs (99 to 100 atoms): 580 to 1,589 s each on 16 vCPUs (AMD EPYC, Intel Xeon).", "r²SCAN+rVV10 force constants in VASP, 4 runs (99 to 100 atoms): 494 to 685 s each on 16 vCPUs (AMD EPYC).", "r²SCAN+rVV10 elastic constants in VASP, 6 runs (97 to 100 atoms): 590 to 1,050 s each on 16 vCPUs (AMD EPYC).", "HSE06 levels in VASP, 4 runs (99 to 100 atoms): 133 to 196 s each on 16 vCPUs (AMD EPYC).", "r²SCAN optical spectrum in VASP, 4 runs (99 to 100 atoms): 324 to 632 s each on 16 vCPUs (AMD EPYC, Intel Xeon)."]}